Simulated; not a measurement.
{"formula": "C15H13AgN8O3", "space_group": "P-1", "property": "Bader charges", "method": {"name": "r²SCAN+rVV10, with Bader's analysis of the density", "program": "our DFT code", "known_error": "In our tests on over 100 crystals, our DFT code's and VASP's mean charges of an element differed by 0.01 e in the median, and by about 0.3 e at most, in perchlorates, where our DFT code's match a calculation with all the electrons."}, "notes": ["Sites are numbered by element in the order of the structure's list, and are given only where an element's atoms differ by 0.05 e or more.", "A Bader charge is not an oxidation state: in a salt it's usually smaller, and in an alloy it also counts how the atoms share the space.", "Our own script averages the atoms' charges, and gives any maximum of the density on a bond between two like atoms of a non-metal or metalloid to those atoms.", "The remaining notes are on the crystal's structure and ground state.", "r²SCAN+rVV10 puts Cu's and Ag's filled d levels too high, so such a compound's gap is typically 0.6 to 1.1 eV too narrow, and can close."], "structure": {"cell": {"a": 8.977, "b": 9.051, "c": 11.795, "alpha": 90.5, "beta": 107.34, "gamma": 114.48}, "sites": [["Ag", "2i", 0.1291, 0.4117, 0.1634], ["C", "2i", 0.1221, 0.6365, 0.6725], ["C", "2i", 0.1653, 0.7915, 0.1061], ["C", "2i", 0.1624, 0.2631, 0.6283], ["C", "2i", 0.1686, 0.8036, 0.6683], ["C", "2i", 0.1909, 0.5529, 0.6187], ["C", "2i", 0.2293, 0.1821, 0.9015], ["C", "2i", 0.284, 0.8803, 0.6083], ["C", "2i", 0.2975, 0.8779, 0.2193], ["C", "2i", 0.3052, 0.1875, 0.023], ["C", "2i", 0.3103, 0.6302, 0.5598], ["C", "2i", 0.3433, 0.2645, 0.8403], ["C", "2i", 0.3538, 0.7951, 0.5557], ["C", "2i", 0.401, 0.6493, 0.9801], ["C", "2i", 0.4766, 0.6526, 0.1028], ["C", "2i", 0.4864, 0.2698, 0.0811], ["O", "2i", 0.127, 0.1424, 0.2283], ["O", "2i", 0.2038, 0.0745, 0.4054], ["O", "2i", 0.2588, 0.3289, 0.3865], ["N", "2i", 0.0159, 0.5273, 0.7266], ["N", "2i", 0.0156, 0.3855, 0.7098], ["N", "2i", 0.0606, 0.7244, 0.0146], ["N", "2i", 0.1177, 0.3966, 0.6434], ["N", "2i", 0.1981, 0.1828, 0.3409], ["N", "2i", 0.3205, 0.2894, 0.7235], ["N", "2i", 0.4045, 0.582, 0.1878], ["N", "2i", 0.4741, 0.3842, 0.7094], ["H", "2i", 0.0552, 0.149, 0.6313], ["H", "2i", 0.0906, 0.1172, 0.857], ["H", "2i", 0.1182, 0.8686, 0.7124], ["H", "2i", 0.1869, 0.2611, 0.5433], ["H", "2i", 0.2232, 0.1289, 0.076], ["H", "2i", 0.2527, 0.9462, 0.2669], ["H", "2i", 0.2616, 0.5856, 0.9367], ["H", "2i", 0.3238, 0.7895, 0.2742], ["H", "2i", 0.322, 1.009, 0.6002], ["H", "2i", 0.3664, 0.5663, 0.521], ["H", "2i", 0.4156, 0.9619, 0.2033], ["H", "2i", 0.4473, 0.8614, 0.5121], ["H", "2i", 0.4629, 0.7301, 0.8231]], "relaxed_in": "r²SCAN+rVV10", "starting_structure": "a measured one from the Crystallography Open Database"}, "values": {"mean_charges_e": {"Ag": 0.7, "C": 0.21, "O": -0.58, "N": -0.45, "H": 0.11}, "charges_of_unlike_sites_e": {"C1": 0.42, "C2": 0.98, "C3": 0.69, "C4": -0.02, "C5": 0.37, "C6": 0.02, "C7": -0.03, "C8": 0.05, "C9": -0.02, "C10": 0.02, "C11": 0.37, "C12": -0.02, "C13": -0.01, "C14": 0.42, "C15": -0.03, "N1": -0.63, "N2": -0.06, "N3": -1.35, "N4": -0.86, "N5": 0.86, "N6": -0.86, "N7": -0.65, "N8": -0.04, "H1": 0.15, "H2": 0.12, "H3": 0.09, "H4": 0.18, "H5": 0.1, "H6": 0.16, "H7": 0.09, "H8": 0.1, "H9": 0.08, "H10": 0.15, "H11": 0.09, "H12": 0.06, "H13": 0.06}, "mean_basin_volumes_Å3": {"Ag": 21.2, "C": 10.4, "O": 15.9, "N": 12.3, "H": 6.0}}, "ground_state": {"method": "r²SCAN+rVV10", "program": "our DFT code", "energy_above_hull_meV_per_atom": 380, "magnetic_order": "none"}, "notes_on_the_results": {"notes": ["The basins leave out 2% of the cell, where the density is under 0.001 electrons per bohr³."]}, "run_times": {"this_property": ["Our DFT code, r²SCAN+rVV10 single point with Bader charges (80 atoms, 60 k-points): 84 s on 16 vCPUs (AMD EPYC)."]}}